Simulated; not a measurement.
{"formula": "YFeF5", "space_group": "C2/c", "property": "relaxed structure and formation energy", "method": {"name": "r²SCAN+U (U = 2.5 eV on Fe)", "program": "dft", "known_error": "On oxides and halides with a U in our tests, it missed measured formation enthalpies by 0.03 eV per atom and volumes by 1% on average. Its competing phases and elements may have used one too. Put on one zero, their energies agreed within 0.13 meV per atom in nine of ten, but about one magnetic run in fifty ended in another state."}, "notes": ["A learned potential took the relaxation's first steps, and DFT finished it. No distortion of lower symmetry was looked for, except any that an order of spins or orbitals brings, so the crystal may be unstable against one.", "The hull is built from a list of measured and predicted phases of these elements, in the same method. Most of those were relaxed by a learned potential and then loosely by DFT, which in a few left the potential's cell as it was.", "The energies of the metals with a U, and of O₂, F₂ and Cl₂, each have a shift that is fitted to measured formation enthalpies.", "In our tests on fluorides of Cr and Co, the method favoured the metal's higher valence by about 0.2 eV per metal atom, which bears on the energy above the hull.", "A label such as F1 counts that element's sites, in the structure's order.", "The formation energy is relative to hcp Y (ferromagnetic in r²SCAN, unlike the real metal; the moments lower that metal by about 40 meV per Y atom), Fe's fitted energy and F₂'s fitted energy.", "In our tests on five chlorides and bromides, the gap in r²SCAN with a U was up to 1.5 eV too narrow. We have tested no fluoride, whose gap may be several eV too narrow.", "r²SCAN+U can choose the wrong magnetic order, or give one to a crystal that really has none."], "caution": "Some of these results are doubtful; see the notes after them.", "values": {"formation_energy_eV_per_atom": -3.598, "energy_above_hull_meV_per_atom": 62, "band_gap_eV": 3.64, "gap_is_direct": true, "least_direct_gap_eV": 3.64, "density_g_per_cm3": 3.78, "volume_Å3_per_atom": 15.03, "magnetic_order": "antiferromagnetic", "kind_of_order_is_decided_in_this_method": true, "net_moment_μB_per_formula_unit": 0.0, "dimensions_of_bonding": 3, "is_polar": false, "nearest_neighbours_Å": {"Fe–F": 1.98, "Y–F": 2.15}, "neighbours": {"Y": "7 F at 2.15 to 2.36 Å [distorted YF₇ pentagonal bipyramid]", "Fe": "6 F (2 at 1.98, 2 at 2.06 and 2 at 2.19 Å) [FeF₆ octahedron, uneven bonds, angles 74 to 106°]", "F1": "2 Fe at 2.06 Å and 1 Y at 2.21 Å", "F2": "1 Fe at 2.19 Å and 2 Y at 2.24 and 2.36 Å", "F3": "1 Fe at 1.98 Å and 1 Y at 2.15 Å"}, "shortest_distances_of_other_pairs_Å": {"Y–Fe": 3.59, "Fe–Fe": 3.77, "Y–Y": 3.83}, "lowest_mixture_of_other_formulas": [{"formula": "YF3", "space_group": "Pnma", "share_of_atoms": 0.571, "formation_energy_eV_per_atom": -4.502, "structure_is_from": "the Materials Project"}, {"formula": "FeF2", "space_group": "P4_2/mnm", "share_of_atoms": 0.429, "formation_energy_eV_per_atom": -2.537, "structure_is_from": "the Materials Project"}], "energy_above_that_mixture_meV_per_atom": 62}, "structure": {"cell": {"a": 9.003, "b": 6.804, "c": 7.532, "beta": 114.16}, "sites": [["Y", "4e", 0, 0.4492, 0.25], ["Fe", "4a", 0, 0, 0], ["F", "4e", 0, 0.1238, 0.25], ["F", "8f", 0.0094, 0.3179, 0.9645], ["F", "8f", 0.2394, 0.0263, 0.6256]], "relaxed_in": "r²SCAN+U (U = 2.5 eV on Fe)", "before_relaxation": {"source": "a calculated one from the Alexandria database", "space_group": "C2/c", "cell": {"a": 9.109, "b": 6.86, "c": 7.641, "beta": 114.16}, "sites": [["Y", "4e", 0, 0.4493, 0.25], ["Fe", "4a", 0, 0, 0], ["F", "4e", 0, 0.1225, 0.25], ["F", "8f", 0.0086, 0.3176, 0.9636], ["F", "8f", 0.2404, 0.025, 0.6254]]}}, "notes_on_the_results": {"notes": ["Through its 7 F, Y shares edges with 2 Y and 2 Fe, and corners with 4 Fe. Through its 6 F, Fe shares edges with 2 Y, and corners with 4 Y and 2 Fe (Fe–F–Fe 132°).", "Another structure of this formula, one from the Materials Project in space group Immm, lies 137 meV per atom above the crystal.", "Occupations of the d shells' natural orbitals, out of 1 for each spin, with U = 2.5 eV on Fe: Fe, majority 1.00 × 3, 0.99 × 2 and minority 0.99, 0.10, 0.05, 0.03 × 2.", "The electrons with a U may settle in several states, and this is the lowest that a search found in this cell.", "The band gap is direct, at Γ. The valence bands are as high at the zone-boundary point k = (1, 0, 0), to within 0.01 eV. Here k is in the reciprocal axes of the conventional cell."]}, "run_times": {"relaxation_and_ground_state": ["The learned potential PET-OMat, first guess at the structure, which DFT may not use (14 atoms): 8 s on 4 vCPUs (Intel Xeon).", "r²SCAN+U single point, 10 runs (14 atoms): from 10 s (48 k-points, light settings) to 19 s (48 k-points, spin-polarised) on 4 vCPUs (AMD EPYC), summing to 2.4 min.", "r²SCAN+U single point, 8 runs (spin-polarised): from 10 s (28 atoms, 24 k-points, light settings) to 28 s (14 atoms, 192 k-points) on 16 vCPUs (AMD EPYC), summing to 2.2 min.", "r²SCAN+U search for the lowest filling of the orbitals, 2 runs (14 atoms, 16 k-points, spin-polarised, light settings): 17 to 57 s each on 4 vCPUs (AMD EPYC).", "r²SCAN+U relaxation (14 atoms, 48 k-points, spin-polarised, 5 steps): 11 s on 16 vCPUs (AMD EPYC).", "r²SCAN+U single point with band energies, 2 runs (14 atoms, 192 k-points, spin-polarised): 23 s (bands at 38 k-points) and 33 s (bands at 170 k-points) on 16 vCPUs (AMD EPYC).", "Together these used 69 vCPU-minutes."]}}